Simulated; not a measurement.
{"formula": "Zr2AuZn2", "space_group": "C2/m", "property": "electric field gradients and quadrupole couplings", "method": {"name": "r²SCAN", "program": "dft", "known_error": "These runs use's own PAW data, which differ from the ground state's."}, "notes": ["The gradients are for atoms at rest. Vzz is the tensor's principal value of largest size. A coupling is the size of eQVzz/h, for the isotope's tabulated quadrupole moment Q (Stone, IAEA, INDC(NDS)-0833, 2021). A site's number counts its element's sites in the structure's order.", "Spin–orbit coupling is left out, which can move the gradients at and beside Au. In our tests it moved some heavy elements' by next to nothing, and Bi's in Bi₂Se₃ by over half."], "caution": "Some of these results are doubtful; see the notes after them.", "values": {"sites": {"Zr1": {"Vzz_1e21_V_per_m2": -6.25, "asymmetry": 0.1, "isotope": "91Zr", "quadrupole_coupling_size_MHz": 26.6, "highest_NQR_line_MHz": 7.96}, "Zr2": {"Vzz_1e21_V_per_m2": -4.71, "asymmetry": 0.0, "isotope": "91Zr", "quadrupole_coupling_size_MHz": 20.0, "highest_NQR_line_MHz": 6.01}, "Au": {"Vzz_1e21_V_per_m2": 29.5, "asymmetry": 0.12, "Vzz_axis": "along c", "isotope": "197Au", "quadrupole_coupling_size_MHz": 390, "highest_NQR_line_MHz": 196}, "Zn1": {"Vzz_1e21_V_per_m2": 6.17, "asymmetry": 0.33, "isotope": "67Zn", "quadrupole_coupling_size_MHz": 18.2, "highest_NQR_line_MHz": 5.35}, "Zn2": {"Vzz_1e21_V_per_m2": 5.57, "asymmetry": 0.44, "isotope": "67Zn", "quadrupole_coupling_size_MHz": 16.4, "highest_NQR_line_MHz": 4.76}}}, "structure": {"cell": {"a": 10.119, "b": 4.408, "c": 8.896, "beta": 112.39}, "sites": [["Zr", "4i", 0.0225, 0, 0.3312], ["Zr", "4i", 0.1736, 0, 0.0835], ["Au", "4i", 0.2679, 0, 0.6743], ["Zn", "4i", 0.3684, 0, 0.4279], ["Zn", "4i", 0.4693, 0, 0.1229]], "relaxed_in": "r²SCAN", "starting_structure": "a calculated one from the Alexandria database"}, "ground_state": {"method": "r²SCAN", "program": "dft", "energy_above_hull_meV_per_atom": 93, "magnetic_order": "none"}, "notes_on_the_results": {"notes": ["By Löwdin's projections in the DFT code, Au's d orbitals hold 9.60 electrons, and dxy + dx²−y² − (dxz + dyz)/2 − dz² is −0.04, with z along the axis of Vzz. These counts move charge from anions to cations, so they compare only between sites with like neighbours, and to about 0.03 electron. A positive imbalance makes Vzz more positive, but uneven p orbitals, which aren't counted, often outweigh it.", "The gradient at Au is less sure than the known error says. Those of linear gold(I) were 11 to 38% too small, and those of square-planar gold(III) up to 1.9 mm/s off, most of all where the measured one is near zero.", "At Zr1, Zr2, Zn1 and Zn2, a coarser mesh of k-points may change the gradient by up to a quarter, or by 0.04 × 10²¹ V/m² where it is small."]}, "run_times": {"this_property": ["r²SCAN single point with electric field gradients (10 atoms, 2,304 k-points): 1.9 min on 16 vCPUs (Intel Xeon).", "r²SCAN single point with electric field gradients on a coarser k-mesh as a check (10 atoms, 1,152 k-points): 75 s on 4 vCPUs (Intel Xeon).", "r²SCAN single point (10 atoms, 480 k-points): 21 s on 16 vCPUs (Intel Xeon).", "Together these used 40 vCPU-minutes."]}}